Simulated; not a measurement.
{"material": "monolayer TiS₃ on CuZn(110)", "family": "contacts to monolayer semiconductors", "design": {"channel": "TiS3", "contact": "CuZn", "face": null}, "system": "monolayer TiS₃ on CuZn(110)", "channel": "TiS₃", "contact": "CuZn", "contact_structure": "B2", "contact_face": "(110)", "method": "One unstrained sheet on a slab of the contact, relaxed in r²SCAN+rVV10 by our DFT code, with 0.1 eV of Gaussian smearing, from a structure that the learned potential PET-MAD had chosen and relaxed. The free sheet's HSE06 band edges, with spin–orbit shifts from r²SCAN in VASP, are placed by the electrostatic potential at the sheet's innermost atoms. The values are the cells' weighted mean.", "check_against_measurements": {"summary": "Against published spectra of 18 monolayers on clean conductors (such as those of Bruix et al.), hole barriers were 0.20 eV off (root mean square, and 0.64 at worst), and the change from one channel to another 0.13 eV off, while three monolayer transistors' electron barriers (Xing et al. and Liu et al.) were 0.16 to 0.63 eV under the calculated ones. The change from one contact to another is much less sure: in those spectra it was 0.23 eV off, no better than predicting no change (0.20), and in devices, mostly of thicker flakes that were calculated as one sheet, it was 0.34 eV off against 0.42, a gain that rests on one laboratory's series, with only 5 of 14 large calculated changes measured at half their size or more. One more measured contact gave no result, as its relaxation didn't settle. A later comparison, with one spectrum each of MoSSe, WSSe, PtTe₂, phosphorene, arsenene and PbI₂ (such as that of Sakano et al.), was worse: their hole barriers were 0.38 eV off (0.73 for phosphorene), and a change of channel 0.41 eV, against 0.73 for predicting none. Beyond those, only the dichalcogenides of Mo and W, PtSe₂, InSe and GaSe were compared. The other properties, the metallic compounds and most of the other contacts weren't.", "properties": {"electron barrier": {"bar": "missed, with an error of 0.23 eV in a change of contact in spectra, against 0.20 for predicting no change, though it met the bar in devices and, over all the spectra, for a change of channel", "least_change_taken_as_resolved": "0.45 eV"}, "hole barrier": {"bar": "missed, with an error of 0.23 eV in a change of contact in spectra, against 0.20 for predicting no change, though it met the bar in devices and, over all the spectra, for a change of channel", "least_change_taken_as_resolved": "0.45 eV"}}, "failed": {"a barrier's change between two contacts, against spectra": "an error in a change of 0.23 eV, against a bar of 0.40 and 0.20 for predicting no change, though it beat that against devices"}}, "limits": "This is an ideal, clean and static contact to an undoped sheet, unlike a metal that is evaporated straight onto one. The free sheet's edges are moved rigidly, which leaves out the contact's screening of the gap and the mixing of their states. Barriers read from transistors can be far lower. Only pure Fe, Co and Ni have spin, and no charge density wave is looked for, though a contact's free top layer can relax into one. The sheet can shift one thin slab's work function by up to about 0.3 eV.", "caution": "Some of these results are doubtful; see the notes after them.", "definitions": "The electron barrier is the sheet's conduction edge less the Fermi level, and the hole barrier the Fermi level less its valence edge. The spacing is between the two facing planes of atoms. The work of separation parts the two without letting either relax.", "free_sheet": {"structure": "ZrSe₃ type", "lattice_A": [3.401, 5.006], "ionisation_energy_eV": 5.817, "electron_affinity_eV": 4.702}, "values": {"electron_barrier_eV": 0.196, "hole_barrier_eV": 0.919, "work_function_of_slab_underside_eV": 4.72, "vacuum_level_change_on_adding_sheet_eV": 0.211, "rigid_work_of_separation_J_per_m2": 0.659, "spacing_between_outer_planes_A": 2.889}, "cells": [{"contact_thickness": "5 planes", "contact_strains": [-0.0053, -0.0443], "area_A2": 34.05, "weight": 0.5, "values": {"electron_barrier_eV": 0.211, "hole_barrier_eV": 0.904, "work_function_of_slab_underside_eV": 4.707, "vacuum_level_change_on_adding_sheet_eV": 0.221, "rigid_work_of_separation_J_per_m2": 0.744, "spacing_between_outer_planes_A": 2.78}, "largest_force_eV_per_A": 0.014, "structure_from_learned_potential": {"cell_A": [[0.0, 5.006, 0.0], [-6.802, 0.0, 0.0], [0.0, 0.0, 31.442]], "symbols": ["Ti", "Ti", "S", "S", "S", "S", "S", "S", "Ti", "Ti", "S", "S", "S", "S", "S", "S", "Zn", "Zn", "Zn", "Cu", "Cu", "Cu", "Zn", "Zn", "Zn", "Cu", "Cu", "Cu", "Zn", "Zn", "Zn", "Cu", "Cu", "Cu", "Zn", "Zn", "Zn", "Cu", "Cu", "Cu", "Zn", "Zn", "Zn", "Cu", "Cu", "Cu"], "positions_A": [[-2.813, 4.167, 22.953], [-1.115, 6.679, 20.286], [-2.715, 5.815, 18.55], [-1.117, 5.189, 24.442], [-2.873, 7.82, 18.919], [-1.111, 8.159, 24.439], [-2.816, 6.648, 22.041], [-1.114, 4.177, 21.171], [0.586, 4.182, 22.951], [2.286, 6.68, 20.301], [0.642, 5.537, 18.913], [2.286, 5.189, 24.44], [0.478, 7.539, 18.543], [2.285, 8.159, 24.436], [0.588, 6.707, 22.04], [2.288, 4.176, 21.161], [-2.251, 3.298, 15.734], [-0.021, 0.044, 15.732], [-4.535, 1.672, 15.67], [-2.31, 0.766, 16.207], [0.038, 2.577, 16.203], [-4.536, 4.176, 16.045], [-3.401, 0.0, 14.0], [-1.134, 1.669, 14.0], [-5.668, 3.337, 14.0], [-3.401, 2.503, 13.453], [-1.134, 4.172, 13.453], [-5.668, 0.834, 13.453], [-4.535, 1.669, 11.328], [-2.267, 3.337, 11.328], [0.0, 0.0, 11.328], [-4.535, 4.172, 11.858], [-2.267, 0.834, 11.858], [0.0, 2.503, 11.858], [-5.668, 3.337, 9.652], [-3.401, 0.0, 9.652], [-1.134, 1.669, 9.652], [-5.668, 0.834, 9.158], [-3.401, 2.503, 9.158], [-1.134, 4.172, 9.158], [0.0, 0.0, 7.0], [-4.535, 1.669, 7.0], [-2.267, 3.337, 7.0], [0.0, 2.503, 7.498], [-4.535, 4.172, 7.498], [-2.267, 0.834, 7.498]]}, "structure_after_dft": {"cell_A": [[0.0, 5.006, 0.0], [-6.802, 0.0, 0.0], [0.0, 0.0, 31.442]], "symbols": ["Ti", "Ti", "S", "S", "S", "S", "S", "S", "Ti", "Ti", "S", "S", "S", "S", "S", "S", "Zn", "Zn", "Zn", "Cu", "Cu", "Cu", "Zn", "Zn", "Zn", "Cu", "Cu", "Cu", "Zn", "Zn", "Zn", "Cu", "Cu", "Cu", "Zn", "Zn", "Zn", "Cu", "Cu", "Cu", "Zn", "Zn", "Zn", "Cu", "Cu", "Cu"], "positions_A": [[-2.818, 4.166, 22.92], [-1.119, 6.677, 20.255], [-2.702, 5.772, 18.562], [-1.111, 5.192, 24.418], [-2.891, 7.788, 18.868], [-1.126, 8.162, 24.417], [-2.82, 6.657, 22.026], [-1.119, 4.174, 21.14], [0.58, 4.182, 22.92], [2.282, 6.677, 20.272], [0.653, 5.564, 18.869], [2.289, 5.192, 24.416], [0.46, 7.58, 18.559], [2.276, 8.162, 24.415], [0.583, 6.697, 22.026], [2.282, 4.174, 21.136], [-2.263, 3.275, 15.754], [-0.004, 0.061, 15.752], [-4.533, 1.669, 15.667], [-2.314, 0.744, 16.202], [0.048, 2.592, 16.201], [-4.534, 4.172, 16.03], [-3.401, 0.0, 14.002], [-1.134, 1.669, 14.002], [-5.668, 3.337, 14.002], [-3.401, 2.503, 13.473], [-1.134, 4.172, 13.473], [-5.668, 0.834, 13.473], [-4.535, 1.669, 11.352], [-2.267, 3.337, 11.352], [0.0, 0.0, 11.352], [-4.535, 4.172, 11.864], [-2.267, 0.834, 11.864], [0.0, 2.503, 11.864], [-5.668, 3.337, 9.651], [-3.401, 0.0, 9.651], [-1.134, 1.669, 9.651], [-5.668, 0.834, 9.187], [-3.401, 2.503, 9.187], [-1.134, 4.172, 9.187], [0.0, 0.0, 7.044], [-4.535, 1.669, 7.044], [-2.267, 3.337, 7.044], [0.0, 2.503, 7.514], [-4.535, 4.172, 7.514], [-2.267, 0.834, 7.514]]}}, {"contact_thickness": "6 planes", "contact_strains": [-0.0053, -0.0443], "area_A2": 34.05, "weight": 0.5, "values": {"electron_barrier_eV": 0.181, "hole_barrier_eV": 0.934, "work_function_of_slab_underside_eV": 4.733, "vacuum_level_change_on_adding_sheet_eV": 0.2, "rigid_work_of_separation_J_per_m2": 0.574, "spacing_between_outer_planes_A": 2.998}, "largest_force_eV_per_A": 0.011, "structure_from_learned_potential": {"cell_A": [[0.0, 5.006, 0.0], [-6.802, 0.0, 0.0], [0.0, 0.0, 33.755]], "symbols": ["Ti", "Ti", "S", "S", "S", "S", "S", "S", "Ti", "Ti", "S", "S", "S", "S", "S", "S", "Zn", "Zn", "Zn", "Cu", "Cu", "Cu", "Zn", "Zn", "Zn", "Cu", "Cu", "Cu", "Zn", "Zn", "Zn", "Cu", "Cu", "Cu", "Zn", "Zn", "Zn", "Cu", "Cu", "Cu", "Zn", "Zn", "Zn", "Cu", "Cu", "Cu", "Zn", "Zn", "Zn", "Cu", "Cu", "Cu"], "positions_A": [[-6.255, 1.662, 25.264], [-4.555, 4.165, 22.618], [-6.196, 3.044, 21.196], [-4.555, 2.671, 26.752], [-6.35, 5.059, 20.9], [-4.556, 5.64, 26.749], [-6.254, 4.188, 24.353], [-4.553, 1.66, 23.475], [-2.852, 1.65, 25.265], [-1.153, 4.166, 22.598], [-2.756, 3.266, 20.897], [-1.156, 2.67, 26.755], [-2.916, 5.282, 21.197], [-1.152, 5.641, 26.752], [-2.852, 4.135, 24.354], [-1.152, 1.661, 23.483], [-2.268, 3.303, 18.406], [-0.007, 0.045, 18.406], [-4.536, 1.667, 18.317], [-2.273, 0.812, 17.795], [0.003, 2.531, 17.796], [-4.542, 4.17, 17.768], [-3.401, 0.0, 15.641], [-1.134, 1.669, 15.641], [-5.668, 3.337, 15.641], [-3.401, 2.503, 16.213], [-1.134, 4.172, 16.213], [-5.668, 0.834, 16.213], [-4.535, 1.669, 13.985], [-2.267, 3.337, 13.985], [0.0, 0.0, 13.985], [-4.535, 4.172, 13.458], [-2.267, 0.834, 13.458], [0.0, 2.503, 13.458], [-5.668, 3.337, 11.332], [-3.401, 0.0, 11.332], [-1.134, 1.669, 11.332], [-5.668, 0.834, 11.845], [-3.401, 2.503, 11.845], [-1.134, 4.172, 11.845], [0.0, 0.0, 9.645], [-4.535, 1.669, 9.645], [-2.267, 3.337, 9.645], [0.0, 2.503, 9.159], [-4.535, 4.172, 9.159], [-2.267, 0.834, 9.159], [-1.134, 1.669, 7.0], [-5.668, 3.337, 7.0], [-3.401, 0.0, 7.0], [-1.134, 4.172, 7.492], [-5.668, 0.834, 7.492], [-3.401, 2.503, 7.492]]}, "structure_after_dft": {"cell_A": [[0.0, 5.006, 0.0], [-6.802, 0.0, 0.0], [0.0, 0.0, 33.755]], "symbols": ["Ti", "Ti", "S", "S", "S", "S", "S", "S", "Ti", "Ti", "S", "S", "S", "S", "S", "S", "Zn", "Zn", "Zn", "Cu", "Cu", "Cu", "Zn", "Zn", "Zn", "Cu", "Cu", "Cu", "Zn", "Zn", "Zn", "Cu", "Cu", "Cu", "Zn", "Zn", "Zn", "Cu", "Cu", "Cu", "Zn", "Zn", "Zn", "Cu", "Cu", "Cu", "Zn", "Zn", "Zn", "Cu", "Cu", "Cu"], "positions_A": [[-6.251, 1.665, 25.267], [-4.55, 4.162, 22.619], [-6.179, 3.075, 21.18], [-4.543, 2.677, 26.765], [-6.356, 5.099, 20.963], [-4.558, 5.647, 26.764], [-6.249, 4.18, 24.373], [-4.55, 1.659, 23.483], [-2.849, 1.653, 25.267], [-1.149, 4.163, 22.611], [-2.741, 3.226, 20.962], [-1.141, 2.677, 26.766], [-2.92, 5.25, 21.18], [-1.157, 5.647, 26.766], [-2.851, 4.144, 24.373], [-1.149, 1.659, 23.488], [-2.277, 3.288, 18.391], [0.008, 0.046, 18.392], [-4.536, 1.668, 18.287], [-2.27, 0.796, 17.803], [0.001, 2.539, 17.804], [-4.536, 4.171, 17.766], [-3.401, 0.0, 15.658], [-1.134, 1.669, 15.658], [-5.668, 3.337, 15.658], [-3.401, 2.503, 16.199], [-1.134, 4.172, 16.199], [-5.668, 0.834, 16.199], [-4.535, 1.669, 13.982], [-2.267, 3.337, 13.982], [0.0, 0.0, 13.982], [-4.535, 4.172, 13.467], [-2.267, 0.834, 13.467], [0.0, 2.503, 13.467], [-5.668, 3.337, 11.338], [-3.401, 0.0, 11.338], [-1.134, 1.669, 11.338], [-5.668, 0.834, 11.833], [-3.401, 2.503, 11.833], [-1.134, 4.172, 11.833], [0.0, 0.0, 9.626], [-4.535, 1.669, 9.626], [-2.267, 3.337, 9.626], [0.0, 2.503, 9.154], [-4.535, 4.172, 9.154], [-2.267, 0.834, 9.154], [-1.134, 1.669, 7.002], [-5.668, 3.337, 7.002], [-3.401, 0.0, 7.002], [-1.134, 4.172, 7.484], [-5.668, 0.834, 7.484], [-3.401, 2.503, 7.484]]}}], "notes_on_the_results": {"notes": ["in the slab's own method the sheet's conduction edge lies at −0.17 eV from the Fermi level, so with 0.1 eV of smearing electrons enter that band and hold the Fermi level there; the electron barrier uses HSE06's edge with its spin–orbit shift, which lies at +0.37 eV from that one", "some of the sheet's atoms lie about a bond's length from the contact's, so mixed states may lie in its gap"]}, "run_times": ["starting structure from the learned potential PET-MAD, 2 runs (46 to 52 atoms): 33 to 40 s each on 16 vCPUs (AMD EPYC).", "r²SCAN+rVV10 relaxation in our DFT code, 2 runs (46 to 52 atoms): 323 to 389 s each on 16 vCPUs (AMD EPYC, Intel Xeon).", "r²SCAN+rVV10 single point in our DFT code, 2 runs (46 to 52 atoms): 141 to 275 s each on 16 vCPUs (AMD EPYC, Intel Xeon).", "r²SCAN+rVV10 single points on the whole and its two parts in our DFT code, 2 runs (46 to 52 atoms): 117 to 174 s each on 16 vCPUs (AMD EPYC)."]}